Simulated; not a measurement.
{"formula": "EuCrGeO5", "space_group": "Pbam", "property": "effective masses", "method": {"name": "r²SCAN+U without spin–orbit coupling or phonons, as the bare bands' conductivity masses, averaged over each edge's carriers at 300 K", "program": "The DFT code and BoltzTraP2 26.3.1"}, "notes": ["A carrier's mass is the harmonic mean over directions.", "The distance to the next band is the least at one k-point, among the states within 0.1 eV of the edge.", "Spin–orbit coupling on its heavy atoms can change the masses markedly.", "The moments are held in their order, which a real crystal may have lost at 300 K. Another order, even of nearly the same energy, can halve or double a heavy mass.", "Values are capped at 50 mₑ. A heavier mass is only rough, and the interpolation's noise can make it far too light.", "These masses can depend strongly on the U, and with the same U two codes differed by a quarter in one of our tests. Real carriers in such a crystal may hop as small polarons, which are left out.", "The remaining notes are on the crystal's structure and ground state.", "r²SCAN puts Eu's filled 4f levels too high, which narrows the gap of a compound of divalent Eu or closes it, and its volume can be 5% too small. It also binds trivalent Eu too weakly, by about 0.6 eV for each Eu atom beyond its usual error, in our test against measurement.", "Beside the open 4f shell of trivalent Ce, Eu or Yb, the gap in r²SCAN+U usually opens at the 4f levels, and was 4 to 8 times too narrow in our tests on five oxides.", "r²SCAN+U can choose the wrong magnetic order, or give one to a crystal that really has none."], "caution": "Some of these results are doubtful; see the notes after them.", "values": {"electron_mass_mₑ": "over 50", "electron_masses_by_direction_mₑ": {"along b": 28, "along a": "over 50", "along c": "over 50"}, "electron_density_of_states_mass_mₑ": 28, "effective_density_of_conduction_states_at_300_K_per_cm3": 3.7e+21, "distance_to_the_next_conduction_band_of_its_spin_eV": 0.0, "hole_mass_mₑ": 11, "hole_masses_by_direction_mₑ": {"along b": 6.0, "along a": 9.8, "along c": "over 50"}, "hole_density_of_states_mass_mₑ": 12, "effective_density_of_valence_states_at_300_K_per_cm3": 1e+21, "distance_to_the_next_valence_band_of_its_spin_eV": 0.0}, "structure": {"cell": {"a": 7.465, "b": 8.489, "c": 5.753}, "sites": [["Eu", "4g", 0.1477, 0.3272, 0], ["Cr", "4e", 0, 0, 0.255], ["Ge", "4h", 0.1123, 0.6429, 0.5], ["O", "4f", 0, 0.5, 0.2914], ["O", "4g", 0.1591, 0.0552, 0], ["O", "4h", 0.1643, 0.0736, 0.5], ["O", "8i", 0.1031, 0.7843, 0.2594]], "relaxed_in": "r²SCAN+U (U = 1 eV on Cr)", "starting_structure": "a measured one from the Crystallography Open Database"}, "ground_state": {"method": "r²SCAN+U", "program": "dft", "energy_above_hull_meV_per_atom": 0, "magnetic_order": "antiferromagnetic"}, "notes_on_the_results": {"notes": ["Electrons: 27.9 mₑ along b, 140 along a and 2300 along c, with a harmonic mean of 69. Their density-of-states mass, with all bands and valleys, is 27.7 mₑ. At the edge's own wavevector, the next band of its spin lies 0.02 eV higher. Among the states within 0.1 eV of the edge, that vertical distance falls to zero.", "Holes: 6.04 mₑ along b, 9.82 along a and 270 along c, with a harmonic mean of 11.1. Their density-of-states mass, with all bands and valleys, is 11.6 mₑ. At the edge's own wavevector, the next band of its spin lies 0.10 eV lower. Among the states within 0.1 eV of the edge, that vertical distance falls to zero.", "The gap of these bands, 0.20 eV, is well under HSE06's, 1.81, but HSE06 can overstate the gaps of such compounds, so either may be the nearer.", "The real crystal may be a metal, without these band edges.", "The magnetic cell is twice as large as the crystal's primitive cell. That folds the bands, so the next band can be the same one, brought from another wavevector.", "The remaining notes are on the crystal's structure and ground state.", "Its Eu has a moment of about 6 μB, which marks it as trivalent, or nearly so. The real trivalent ion has no moment in its ground state, since its orbital moment, which is left out here, cancels its spin. r²SCAN+U also puts its one empty majority-spin 4f level at or just above the Fermi level, which closes any real gap or makes it far too narrow."], "on_the_method": {"known_error": "We have no test on magnets or on bands as narrow as its electrons' and holes', whose masses depend strongly on the functional and the U, and whose real carriers often hop as small polarons."}}, "run_times": {"this_property": ["r²SCAN+U single point with band energies, 9 runs (64 atoms, 64 k-points, spin-polarised): from 65 s (bands at 2 k-points) to 6.0 min (bands at 160 k-points) on 16 vCPUs (AMD EPYC), summing to 38 min.", "BoltzTraP2, band interpolation and Boltzmann transport (64 atoms, 32 bands, 403 irreducible k-points): 11 s on 4 vCPUs (AMD EPYC).", "Together these used 10 vCPU-hours."]}}